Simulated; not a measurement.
{"formula": "Sc3RuRh2Ge3", "space_group": "Amm2", "property": "surface energy and work function", "of": {"face": "(0 1 0)", "termination": "Sc, with Ge at 0.45 Å beneath it as cut"}, "method": {"name": "r²SCAN on a slab", "program": "dft", "known_error": "In our r²SCAN tests, work functions were 0.2 eV too low on average and up to 0.7 (37 faces of 16 crystals), and five elements' mean surface energies within 21% of measurement; compounds' are untested."}, "notes": ["The surface stress is rough: in our test on one face of a metal, it went from 0.8 to 1.9 N/m with the mesh and the thickness.", "The cut breaks 15.8 Sc–Ge (2.77 Å), 15.8 Sc–Rh (2.96 Å), 15.8 Sc–Sc (3.53 to 3.54 Å) and 7.9 Rh–Ge (2.59 Å) bonds per nm², for the two new faces together.", "The slab is bare and stoichiometric. A learned potential (PET-OMat) chose its cut and starting positions, from which r²SCAN relaxed it. A reconstruction may have been missed, and no other thickness was tried."], "values": {"surface_energy_J_per_m2": 2.1, "work_function_eV": 3.86, "tensile_surface_stress_averaged_over_directions_N_per_m": 2.7, "outer_atoms_move_out_from_slab_middle_A": {"Sc": -0.16}}, "structure": {"cell": {"a": 3.73, "b": 11.643, "c": 6.771}, "sites": [["Sc", "2a", 0, 0, 0], ["Sc", "4d", 0, 0.2057, 0.3757], ["Ru", "2b", 0.5, 0, 0.341], ["Rh", "4e", 0.5, 0.123, 0.7075], ["Ge", "2a", 0, 0, 0.5847], ["Ge", "4e", 0.5, 0.1667, 0.084]], "relaxed_in": "r²SCAN", "starting_structure": "a calculated one from the Open Quantum Materials Database", "slab": {"atoms": 27, "thickness_A": 17.5, "surface_cell": {"a": 3.73, "b": 6.77, "gamma": 90.0}}}, "ground_state": {"method": "r²SCAN", "program": "dft", "energy_above_hull_meV_per_atom": 3, "magnetic_order": "none"}, "run_times": {"this_property": ["The learned potential PET-OMat, first guess at the structure, which DFT may not use (9 atoms): 9 s on 4 vCPUs (Intel Xeon).", "The learned potential PET-OMat, screening and relaxations of candidate slabs, 3 runs (at most 112 atoms): from 73 s (1 face) to 4.8 min (12 faces) on 16 vCPUs, summing to 7.3 min.", "r²SCAN relaxation in a fixed cell, 4 runs (cell with vacuum): from 69 s (27 atoms, 60 k-points, 7 steps) to 5.1 min (54 atoms, 30 k-points, 7 steps) on 16 vCPUs (Intel Xeon), summing to 12 min.", "r²SCAN single point, 8 runs: from 37 s (9 atoms, 1,620 k-points) to 5.0 min (54 atoms, 72 k-points, cell with vacuum) on 16 vCPUs (Intel Xeon), summing to 16 min.", "Together these used 9.5 vCPU-hours.", "These runs were for 4 cuts of its faces together."]}}